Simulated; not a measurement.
{"property": "binding of a point defect to a dislocation", "host": "GaAs", "host_structure": "zinc-blende", "dislocation": "perfect 60° dislocation", "burgers_vector": "1/2⟨110⟩, 4.01 Å long", "line": "⟨110⟩", "glide_plane": "{111}", "core": "As core", "form": "glide set, with a 5/7 ring and a single period (rings as seen along the line)", "defect": "As in place of Ga", "series": ["Substitutes for Ga, and its vacancy, at the perfect 60° dislocation (As core) in GaAs, by defect", "As in place of Ga at the dislocations of GaAs, by dislocation"], "definition": "The defect's energy in the perfect crystal less that at its best place found at the core, each over the same cell without it, so that a positive value means attraction. The defect is defined by the atoms added and removed, and may take any shape. The main value has the Fermi level at the middle of each method's own gap, and on each side the charge that HSE06 makes stable there, among those found. The cores' own bands keep their filling.", "cell": "A periodic cell of 576 atoms, 16.0 Å long along the line, has two straight dislocations of opposite sign. Each lies 20 Å from the nearest other, and the cell was strained to cancel its mean stress, except along the line. They were begun undissociated, and the cell is too small for widely split partials. The two cores are chemically unlike, and can carry opposite charges, which shifts each one's electrostatic potential. One dislocation takes the defect.", "method": "Plane-wave PAW DFT in our DFT code, at 0 K, with no vibrations or spin–orbit coupling. Every run has a cutoff of 330 eV (the middle of its fade, and below the program's default for many elements), with our DFT code's larger frozen core for As, and Gaussian smearing of 0.01 eV. r²SCAN relaxed the structures, at its own lattice. The values in HSE06 and a dielectric-dependent r²SCAN hybrid (8.6% exact exchange, which is 1/ε∞ in r²SCAN) are single points on those. Each supercell's energy follows our DFT code's search for lower electronic states, magnetic ones included. The reference is a perfect supercell of 576 atoms with the same length along the line. Forces are under 0.02 eV/Å, at the k-point (¼, ¼, ¼). Charged cells have Kumagai and Oba's correction, with r²SCAN's static permittivity (a mean of 13.7), and the two cells are aligned by the potential at the atoms farthest from the cores. A charge counts only where our own test finds its carriers bound to the defect, and not spread through the cell or along a core. A carrier that only a hybrid's own relaxation would trap is missed.", "search": "At the core the learned potential PET-MAD made 55 relaxations, from unlike sites and from random leaps. At each charge of the main search another learned potential relaxed 35 starts. DFT relaxed 34 structures: the lowest of those and some sites picked for their strain or bonding, and at other charges its own lowest and some with a bond opened, and some in or beside the form in which the clean core traps a pair of carriers, and some from forms that were found for like defects or in other cells. The perfect crystal was searched likewise, with 15 in DFT.", "known_errors": "This kind of calculation missed its small check against measurements. In Si, r²SCAN binds neutral O 44% and neutral B 90% more strongly than measured, and neutral Au 53% more weakly, though measurements average over sites. A weaker check of sites, mostly against images of nitride alloys, passed with 9 of 10: in eight cases in GaN, AlN and diamond (four from one experiment) r²SCAN puts the solute on the observed side of the core, as its size alone would, and in GaN it picks the dislocation that gathers more Al, but not the one that gathers more Mg. Binding energies in other hosts, and the charge levels, are unchecked. In 15 repeats, a cell with 1.8 times the atoms changed r²SCAN's binding by 0.025 eV (3%) on average, and by up to 0.08 eV (20%) for a charged dopant in GaAs. In 5, a longer line changed it by 0.016 eV (1%) on average. In 29 random cases, two searches from different seeds, one twice as wide and neither with exchanges of atoms, gave main values within 0.05 eV in 25. For a vacancy and an interstitial in SiC they differed by 0.6 and 0.7 eV (19 and 66%). In 6 cases the energy at some charge differed by over 0.1 eV, so the other charges and the levels are less sure. On 67 bindings in 14 semiconductors, r²SCAN in VASP differed by 0.024 eV (2%) on average, and at most by 0.18 eV (43%), for Cu in InP. That leaves out five in which VASP ended in another spin state, and those in which it gave no value. In 58 tests of r²SCAN, PBEsol and RPBE on small cells, these settings gave forces within 0.5% of those at 600 eV with the default cores.", "doubts": ["A charged defect's binding here includes the electrostatic potential of a charged line, which depends on the distance to the other core, and in a real crystal on its screening."], "charge": {"at_the_core": 2, "in_the_perfect_crystal": 1}, "binding_energy_eV": {"r²SCAN": 1.0, "HSE06": 1.14, "dielectric-dependent r²SCAN hybrid": 1.03}, "agreement": "All find attraction. They span 0.14 eV, or 13% of their mean size.", "by_charge": {"+2": {"r²SCAN at the core": "4 As at 2.43–2.78 Å, 0.0 μB", "r²SCAN in the perfect crystal": "4 As at 2.49 Å, 0.0 μB", "binding_eV": {"r²SCAN": 1.26, "HSE06": 1.32}}, "+1": {"r²SCAN at the core": "4 As at 2.45–2.70 Å, 1.0 μB", "r²SCAN in the perfect crystal": "4 As at 2.55–2.56 Å, 1.0 μB", "binding_eV": {"r²SCAN": 0.74}}, "0": {"r²SCAN at the core": "4 As at 2.46–2.73 Å, 0.0 μB", "r²SCAN in the perfect crystal": "4 As at 2.60–2.61 Å, 0.0 μB", "binding_eV": {"r²SCAN": 1.03, "HSE06": 1.08}}, "−1": {"r²SCAN at the core": "leaves electrons in a band", "r²SCAN in the perfect crystal": "3 As at 2.51–2.53 Å, 1.0 μB, and metastable, as freeing carriers to a band gains 0.60 eV"}, "−2": {"r²SCAN at the core": "leaves electrons in a band", "r²SCAN in the perfect crystal": "4 As at 2.53–3.12 Å, 0.0 μB, and metastable, as freeing carriers to a band gains 1.17 eV"}}, "charge_levels": {"about": "Transitions between the charges that count, in eV above the perfect crystal's valence edge, so with no shallow, hydrogen-like ones. HSE06 has only the charges that r²SCAN makes stable, or nearly so, in or near its gap, at the core or in the crystal. The core's are given only within the window in which the clean core stays neutral, as judged by the clean array's bands and by opening or forming a bond to trap two carriers, with like trials of one. Here it's narrowed by a deeper trap, which separate runs found by relaxing a guest's charged form without the guest.", "r²SCAN": {"crystal's_gap": 0.96, "in_the_perfect_crystal": {"+2/+1": 0.22, "+1/0": 0.61}, "window": [0.16, 0.72], "at_the_core": {"+2/0": 0.52}, "binding_eV_with_the_Fermi_level_at_the_window's_ends": [1.26, 1.03]}, "HSE06": {"crystal's_gap": 1.36, "in_the_perfect_crystal": {"+2/+1": 0.5, "+1/0": 0.86}, "window": [0.39, 1.08], "at_the_core": {"+2/0": 0.8}, "binding_eV_with_the_Fermi_level_at_the_window's_ends": [1.32, 1.08]}}, "by_place": {"about": "r²SCAN's binding at each unlike place that it relaxed, with the charge 0 there and in the perfect crystal.", "columns": ["x from the core's middle (Å)", "y", "the clean site's volume (% over the crystal's)", "nearest atoms", "binding (eV)"], "rows": [[2.8, 0.8, 0.4, "4 As at 2.46–2.73 Å", 1.03], [4.6, -2.5, -2.3, "4 As at 2.45–2.72 Å", 0.97], [-2.7, 0.8, -1.8, "4 As at 2.50–2.66 Å", 0.95], [0.8, 3.8, 10.9, "4 As at 2.52–2.99 Å", 0.93], [-2.3, -2.6, -5.0, "4 As at 2.45–2.65 Å", 0.45], [1.2, -2.5, -6.3, "4 As at 2.45–2.65 Å", 0.34], [-8.6, 10.6, 0.2, "4 As at 2.57–2.63 Å", 0.07, "between the dislocations"]]}, "structures_in_r²SCAN": {"about": "Of the main states. Atoms are given in Å from the guest, with z along the line, and at the core y normal to {111}. The crystal's nearest neighbours are 2.45 Å apart. A Löwdin charge depends on its basis, and suits only a comparison of the two places.", "clean_core": {"period_ang": 4.01, "in_8.02_ang_of_line": {"rings_of_3_4_5_or_7_atoms": {"5": 2, "7": 6}, "atoms_without_their_four_usual_neighbours": {"As bonded to 1 As and 2 Ga": 2, "As bonded to 1 As and 3 Ga": 2}}, "shortest_and_longest_bonds_ang": {"Ga–As": [2.38, 2.63], "As–As": [2.46, 2.46]}, "least_and_greatest_bond_angle_deg": [83, 137]}, "at_the_core": {"ang_from_the_core's_middle": 2.8, "side": "the extra half-plane's (compressed)", "clean_site's_Voronoi_volume_percent_over_the_crystal's": -6.3, "clean_site's_neighbours": {"As": 4}, "electron's_potential_energy_at_the_clean_site_over_the_far_atoms'_eV": 0.38, "nearest_atoms": "4 As at 2.43–2.78 Å", "ang_off_its_site": 0.14, "host_atoms_that_moved_over_0.3_bonds": 1, "Lowdin_charge_e": 0.17, "moment_added_to_the_cell_muB": 0.0, "charge_correction_eV": 0.2, "atoms": ["As 0.00 0.00 0.00", "As -2.19 -1.03 0.26", "As 1.02 -1.08 1.99", "As 1.04 -1.04 -2.03", "As -0.59 1.99 -1.85", "Ga 3.16 -0.04 1.64", "Ga 1.38 3.28 -0.95", "As 2.61 2.37 1.11", "Ga -3.31 -0.17 -1.69", "As -2.93 2.25 -1.43", "Ga 3.21 0.01 -2.34", "Ga -0.09 -0.14 3.99", "Ga -3.24 -0.16 2.36", "Ga -0.09 -0.31 -4.08", "Ga -2.21 -3.46 0.18", "Ga 1.15 -3.46 -2.00", "Ga 1.15 -3.49 2.00", "As -2.63 2.20 2.64"]}, "in_the_perfect_crystal": {"nearest_atoms": "4 As at 2.55–2.56 Å", "ang_off_its_site": 0.0, "host_atoms_that_moved_over_0.3_bonds": 0, "Lowdin_charge_e": 0.22, "moment_added_to_the_cell_muB": 1.0, "guest's_Hirshfeld_moment_muB": 0.07, "charge_correction_eV": 0.05, "atoms": ["As 0.00 0.00 0.00", "As 0.00 2.55 0.00", "As 1.21 -0.85 2.08", "As 1.21 -0.85 -2.08", "As -2.41 -0.85 0.00", "Ga -0.02 0.02 4.04", "Ga -0.02 0.02 -4.05", "Ga -1.18 3.29 -2.04", "Ga -1.18 3.29 2.04", "Ga 1.16 -3.32 2.00", "Ga 1.16 -3.32 -2.00", "Ga -2.31 -3.32 0.00", "Ga -3.50 0.02 2.04", "Ga -3.50 0.02 -2.04", "Ga 2.36 3.29 0.00", "Ga 3.52 0.02 -2.00", "Ga 3.52 0.02 2.00"]}}, "run_times": ["r²SCAN relaxation of the host alone in the dipole's cell, with a search for lower electronic states, in our DFT code (576 atoms): 45 s on one H200.", "a search of a defect's sites and shapes, with the learned potential PET-MAD, 2 runs (576 atoms): 210 to 251 s each on 16 vCPUs (Intel Xeon).", "r²SCAN relaxation of the defect in the dipole's cell, with a search for lower electronic states, in our DFT code, 34 runs (576 atoms): 49 to 257 s each on one H100.", "relaxations with a learned potential, and not DFT, 10 runs (576 atoms): 4 to 12 s each on one shared H100.", "r²SCAN relaxation of the host after the guest has left, in the dipole's cell, with a search for lower electronic states, in our DFT code, 2 runs (576 atoms): 49 to 60 s each on one H100.", "HSE06 single point of the defect in the dipole's cell, with a search for lower electronic states, in our DFT code, 2 runs (576 atoms): 97 to 100 s each on one H100.", "HSE06 single point of the host alone in the dipole's cell, with a search for lower electronic states, in our DFT code (576 atoms): 92 s on one H200.", "r²SCAN relaxation of carriers that the clean core traps, in the dipole's cell, with a search for lower electronic states, in our DFT code (576 atoms): 54 s on one H200.", "r²SCAN relaxation of carriers that the clean core traps, in the dipole's cell, with a search for lower electronic states, in our DFT code, 7 runs (576 atoms): 51 to 119 s each on one H100.", "dielectric-dependent r²SCAN hybrid single point of the defect in the dipole's cell, with a search for lower electronic states, in our DFT code (576 atoms): 126 s on one H100.", "dielectric-dependent r²SCAN hybrid single point of the host alone in the dipole's cell, with a search for lower electronic states, in our DFT code (576 atoms): 111 s on one H200.", "r²SCAN relaxation of the host alone in the perfect supercell, with a search for lower electronic states, in our DFT code (576 atoms): 41 s on one H100.", "r²SCAN relaxation of the defect in the perfect supercell, with a search for lower electronic states, in our DFT code, 15 runs (576 atoms): 45 to 145 s each on one H100.", "HSE06 single point of the defect in the perfect supercell, with a search for lower electronic states, in our DFT code, 3 runs (576 atoms): 94 to 108 s each on one H100.", "HSE06 single point of the host alone in the perfect supercell, with a search for lower electronic states, in our DFT code (576 atoms): 87 s on one H200.", "dielectric-dependent r²SCAN hybrid single point of the defect in the perfect supercell, with a search for lower electronic states, in our DFT code (576 atoms): 126 s on one H100.", "dielectric-dependent r²SCAN hybrid single point of the host alone in the perfect supercell, with a search for lower electronic states, in our DFT code (576 atoms): 114 s on one H200."]}